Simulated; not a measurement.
{"formula": "KLuGeS3", "space_group": "P2_1/m", "property": "spin–orbit splittings at the band edges", "method": {"name": "r²SCAN with spin–orbit coupling", "program": "dft", "known_error": "In our tests on 11 semiconductors with no atom heavier than tellurium, r²SCAN's split-off energies were typically 5% under the measured ones (in Carrier and Wei, arXiv:cond-mat/0403409), while its gaps are usually too narrow, and its spin splittings have had only one test against measurement (Sakano et al., arXiv:1205.3005)."}, "notes": ["The bands, and so the gap, were made self-consistent with spin–orbit coupling, with no atom moved.", "The crystal has an inversion, which with time reversal keeps every level twofold, so no band's spins are split.", "Coordinates of k are in the reciprocal axes of the conventional cell.", "The remaining notes are on the crystal's structure and ground state.", "The gap in r²SCAN+rVV10 is typically 20 to 30% too narrow, by our tests."], "values": {"r²SCAN_gap_without_the_coupling_eV": 1.4, "r²SCAN_gap_with_the_coupling_eV": 1.39, "valence_top_at": "near k = (0.5, 0.1, −0.5)", "conduction_bottom_at": "Γ", "valence_spin_splitting_meV": 0, "valence_spin_splitting_coefficient_α_eV_Å": 0, "conduction_spin_splitting_meV": 0, "conduction_spin_splitting_coefficient_α_eV_Å": 0}, "structure": {"cell": {"a": 8.083, "b": 3.811, "c": 10.443, "beta": 108.72}, "sites": [["K", "2e", 0.2307, 0.25, 0.2738], ["Lu", "2e", 0.6353, 0.25, 0.1538], ["Ge", "2e", 0.135, 0.25, 0.5595], ["S", "2e", 0.1142, 0.25, 0.7753], ["S", "2e", 0.6045, 0.25, 0.8951], ["S", "2e", 0.6611, 0.25, 0.4185]], "relaxed_in": "r²SCAN+rVV10", "starting_structure": "a calculated one from the Open Quantum Materials Database"}, "ground_state": {"method": "r²SCAN+rVV10", "program": "dft", "energy_above_hull_meV_per_atom": 35, "magnetic_order": "none"}, "notes_on_the_results": {"notes": ["Without the coupling, neither edge is a threefold level that lies clear of the other bands, so no split-off energy is given."]}, "run_times": {"this_property": ["r²SCAN single point, 2 runs (12 atoms): 8 s (36 k-points) and 12 s (120 k-points) on 4 vCPUs (AMD EPYC).", "r²SCAN single point with band energies, 2 runs (12 atoms, 36 k-points): 12 s (bands at 89 k-points) and 13 s (bands at 62 k-points) on 16 vCPUs (AMD EPYC).", "r²SCAN+SOC single point with band energies (12 atoms, 36 k-points, with a search for the band edges over many further k-points): 18 s on 16 vCPUs (AMD EPYC).", "Together these used 13 vCPU-minutes."]}}